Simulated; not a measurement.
{"formula": "Cu2ZnSiTeS3", "space_group": "Cm", "property": "point defect", "of": {"defect": "Ni on Zn's site"}, "method": {"name": "r²SCAN supercell at one k-point, searched from several starting structures in PBEsol, corrected for its size, and set against HSE06's band edges", "program": "VASP 6.6.1, with our DFT code for the band edges and the permittivity, and pydefect 0.10.1 for the correction", "known_error": "Twenty-nine levels of Ti to Cu, nearly all in tetrahedral semiconductors, were 0.2 eV from measured ones on average, but both in gaps of over 3.5 eV were 0.8 too high; formation energies were 0.5 eV off for Schottky and Frenkel pairs, nearly all in halides, and a like calculation of neutral oxygen vacancies was 0.8 eV off."}, "notes": ["Charges from +2 to −2 were calculated, in a supercell of 48 atoms whose images lie 10.1 Å apart. There, at one mean-value k-point, away from Γ, VASP relaxed 23 defect structures with PBEsol, and then, with r²SCAN, the best at each charge that the defect held. A relaxation stops, often at its first step in the second functional, once it is predicted to gain under 4 meV more in the first or 8 meV in the second, and that gain is counted. One that runs out of steps may have up to 50 meV left. The size correction (after Kumagai and Oba) uses a static permittivity of 9.5 to 10.7 by axis.", "An electron that might trap itself beside it wasn't sought. Only the nearest neighbours are listed, so longer bonds may be left out.", "The remaining notes are on the crystal's structure and ground state.", "r²SCAN puts Cu's and Ag's filled d levels too high, so such a compound's gap is typically 0.6 to 1.1 eV too narrow, and can close."], "caution": "Some of these results are doubtful; see the notes after them.", "values": {"host_band_gap_eV": 1.85, "stable_charges": [0, -1], "further_charges_may_be_stable": true, "transition_levels": [{"charges": "0/-1", "above_valence_band_eV": 0.98, "below_conduction_band_eV": 0.87}], "formation_energy_with_fermi_level_at_valence_band_top_eV": {"0": 0.77, "-1": 1.75, "-2": 3.88}, "formation_energy_with_fermi_level_in_mid_gap_eV": 0.77, "growth_for_these_energies": {"favours_the_defect": "most", "chemical_potentials_from_elements_at_0_K_eV": {"Ni": -0.77, "Zn": -0.95}, "in_equilibrium_with": ["the phases into which the crystal would decompose, in its place", "solid Cu₄Si from our own calculations", "solid SiS₂ from the Materials Project", "solid ZnTe from the Materials Project", "solid Cu₃SiTe₄ from Alexandria", "solid Cu₂ZnSiS₄ from the Materials Project", "solid NiSi from the Materials Project"]}, "unpaired_electrons": {"0": 2, "-1": 1}, "capture_of_a_carrier": {"charge_before": -1, "captures": "hole", "zero_phonon_line_eV": 0.98, "relaxation_energy_eV": 0.13, "mean_phonon_energy_meV": null, "huang_rhys_factor": null, "classical_barrier_to_nonradiative_capture_eV": null, "emission_peak_if_radiative_eV": 0.85, "emission_width_at_300_K_eV": 0.19}}, "structure": {"cell": {"a": 7.723, "b": 7.565, "c": 6.612, "beta": 124.77}, "sites": [["Cu", "4b", 0, 0.2187, 0], ["Zn", "2a", 0.4912, 0, 0.46], ["Si", "2a", 0.9632, 0, 0.4617], ["Te", "2a", 0.3554, 0, 0.7403], ["S", "2a", 0.8618, 0, 0.7052], ["S", "4b", 0.3581, 0.2681, 0.2246]], "relaxed_in": "r²SCAN", "starting_structure": "a calculated one from the Open Quantum Materials Database"}, "ground_state": {"method": "r²SCAN", "program": "our DFT code", "energy_above_hull_meV_per_atom": 50, "magnetic_order": "none"}, "notes_on_the_results": {"notes": ["Aligned by the mean electrostatic potential, HSE06's valence-band top lies 0.56 eV below r²SCAN's, and its conduction-band bottom 0.11 eV above r²SCAN's, whose gap is 1.18 eV with the supercell's settings. These values leave out spin–orbit coupling, which hardly changes the ground state's gap. Unless it is said below, a deep level stays put while those edges move, so its depth changes by that edge's shift.", "At a charge of 0, with two unpaired electrons and 69% of the atoms' spin on one Ni, it has 3 S at 2.30 to 2.32 Å and 1 Te at 2.61 Å, where Zn had 3 S at 2.35 to 2.40 Å and 1 Te at 2.60 Å. At a charge of −1, with one unpaired electron and 84% of the atoms' spin on one Ni, it has 3 S at 2.29 Å and 1 Te at 2.58 Å, where Zn had 3 S at 2.35 to 2.40 Å and 1 Te at 2.60 Å.", "These energies put the crystal 50 meV per atom above its competing phases of other formulas, so it is taken as level with them, which narrows the chemical potentials' range or fixes them.", "At a charge of −1 the defect can capture a hole from the valence-band top, which frees 0.98 eV. The atoms then move, by 1.4 amu^½ Å in mass-weighted distance, and give 0.13 eV to phonons, so the emission peaks at 0.85 eV. Of that relaxation, 0.06 eV is the correction for the cell's size, mostly for the ions' polarisation beyond it. The motion and its forces are only those within the cell. They relax too little within the cell for the phonons' energy to be told from noise, but by a classical estimate the band is 0.19 eV wide at half its height at 300 K. As it came, that energy is 36 meV, for a Huang–Rhys factor of 3.5, which is only for information. The two states' parabolas cross 1.4 eV up, which is the classical barrier to capture without light. Any error in HSE06's gap passes into these energies. This isn't the light of a transition within Ni's own d or f shells, which wasn't calculated. With so little relaxation the barrier can't be told from noise either. In our tests in GaN, this method's emission peaks were 0.15 to 0.9 eV too low.", "Where Ni has a partly filled d or f shell, its levels are less sure, since r²SCAN misplaces such a shell. At a charge of +2 a state with two unpaired electrons lay lowest in PBEsol, but had some of its charge in a band. So the one that was kept, with no unpaired electrons, may be an excited state, and that charge more stable than it seems.", "With the Fermi level at the valence-band top, the formation energy is 1.81 eV at a charge of +2. By these runs that charge is never stable, and in a larger cell the defect may not keep it.", "With the Fermi level less than 0.09 eV below the conduction-band bottom its energy is below zero, so it would form until it had pushed the Fermi level back. No growth is in equilibrium with so unstable a crystal. Its own atoms' chemical potentials are on average 0.05 eV higher than those that are used, and one element's may be many times that, which would shift the formation energies, but not the levels."]}, "run_times": {"this_property": ["Our DFT code, r²SCAN single point (8 atoms, 60 k-points): 8 s on 4 vCPUs (AMD EPYC).", "Our DFT code, HSE06 single point with band energies (8 atoms, 100 k-points, bands at 3 k-points): 75 s on 16 vCPUs (AMD EPYC).", "Our DFT code, r²SCAN single point with band energies (8 atoms, 128 k-points, bands at 4 k-points): 14 s on 4 vCPUs (AMD EPYC).", "Our DFT code, r²SCAN DFPT Γ-point phonons, permittivity and Born charges with their ground state (8 atoms, 128 k-points, further k-points of its own for the field's response): 55 s on 16 vCPUs (AMD EPYC).", "pydefect, finite-size charge corrections, 25 runs: 2 to 3 s each on 4 vCPUs, summing to 55 s.", "Its runs, timed or not, include those on the perfect crystal, and any on an element, but not those behind its hull of competing phases."]}}